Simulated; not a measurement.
{"formula": "GaTiSe3", "space_group": "P2_1/m", "property": "band gap", "method": {"name": "HSE06, without phonons or spin–orbit coupling", "program": "dft", "known_error": "In our tests on 44 magnetic insulators of 3d metals, HSE06 missed the measured gap, mostly an edge of absorption, by 0.7 eV on average, and was usually too wide."}, "notes": ["Whether the gap is direct is judged in the zone of the magnetic cell, which is twice as large as the crystal's primitive cell and folds its bands.", "HSE06 can hold up moments and open a false gap in a compound that is really a metal, as many with one d electron or a mixed valence are.", "The remaining notes are on the crystal's structure and ground state.", "r²SCAN+rVV10 can give a metal moments that are too large, or that the real one lacks, and can choose the wrong order."], "caution": "Some of these results are doubtful; see the notes after them.", "values": {"band_gap_eV": 0.87, "gap_type": "indirect, but nearly direct", "least_direct_gap_eV": 0.89, "sizes_of_the_largest_moments_within_atomic_spheres_μB": {"Ti": 0.81}}, "structure": {"cell": {"a": 6.341, "b": 3.713, "c": 10.031, "beta": 95.63}, "sites": [["Ga", "2e", -0.0002, 0.25, 0.2321], ["Ti", "2e", 0.5322, 0.25, 0.6402], ["Se", "2e", 0.2314, 0.25, 0.4553], ["Se", "2e", 0.6278, 0.25, 0.2168], ["Se", "2e", 0.8274, 0.25, 0.859]], "relaxed_in": "r²SCAN+rVV10", "starting_structure": "a calculated one from the Alexandria database"}, "ground_state": {"method": "r²SCAN+rVV10", "program": "dft", "energy_above_hull_meV_per_atom": 83, "band_gap_eV": 0.0, "magnetic_order": "antiferromagnetic"}, "notes_on_the_results": {"notes": ["HSE06's state is the lower of two that were found with the d or f orbitals filled differently, by 6 meV per atom.", "The structure was relaxed as a metal's, since r²SCAN+rVV10 leaves it no gap.", "The remaining notes are on the crystal's structure and ground state.", "The ground state's bands, in r²SCAN+rVV10, touch or overlap only slightly, and that functional can close a real gap."]}, "run_times": {"this_property": ["HSE06 single point with band energies, 4 runs (20 atoms, 36 k-points, spin-polarised): from 1.7 min (bands at 10 k-points) to 3.5 min (bands at 17 k-points) on 32 vCPUs, summing to 9.8 min.", "PBEsol+U single point, 2 runs (20 atoms, 6 k-points, spin-polarised): 13 to 16 s each on 4 vCPUs (Intel Xeon).", "PBEsol+U search for the lowest filling of the orbitals (20 atoms, 6 k-points, spin-polarised, light settings): 8.2 min on 4 vCPUs (Intel Xeon).", "Together these used 5.8 vCPU-hours."]}}